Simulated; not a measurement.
{"formula": "Na2Y2B2TeO10", "space_group": "P2_1/c", "property": "band gap", "method": {"name": "HSE06, without phonons or spin–orbit coupling, but for the values that name the coupling", "program": "dft"}, "notes": ["The change that spin–orbit coupling makes to the gap is from HSE06 made self-consistent with it.", "Coordinates of k are in the reciprocal axes of the conventional cell."], "values": {"band_gap_eV": 5.03, "gap_type": "indirect", "valence_top_at": "zone-boundary point k = (0, 0.5, 0.5)", "conduction_bottom_at": "Γ", "least_direct_gap_eV": 5.07, "least_direct_gap_at": "Γ", "band_gap_with_spin_orbit_eV": 5.04, "least_direct_gap_with_spin_orbit_eV": 5.08}, "structure": {"cell": {"a": 6.29, "b": 9.968, "c": 6.743, "beta": 104.03}, "sites": [["Na", "4e", 0.4122, 0.1098, 0.8331], ["Y", "4e", 0.1262, 0.6667, 0.0229], ["B", "4e", 0.3373, 0.1, 0.3708], ["Te", "2a", 0, 0, 0], ["O", "4e", 0.0086, 0.1492, 0.8237], ["O", "4e", 0.1595, 0.6156, 0.3639], ["O", "4e", 0.2013, 0.0609, 0.4907], ["O", "4e", 0.2914, 0.0592, 0.1635], ["O", "4e", 0.4824, 0.6751, 0.0589]], "relaxed_in": "r²SCAN", "starting_structure": "a measured one from the Crystallography Open Database"}, "ground_state": {"method": "r²SCAN", "program": "dft", "energy_above_hull_meV_per_atom": 0, "band_gap_eV": 3.91, "band_gap_with_spin_orbit_eV": 3.91, "magnetic_order": "none"}, "notes_on_the_results": {"on_the_method": {"known_error": "In our tests on crystals other than halides to which it gave 4 to 6 eV, HSE06 missed 14 measured band gaps by 0.4 eV on average, nearly always too narrow, and 28 edges of absorption by as much, either way."}}, "run_times": {"this_property": ["HSE06 single point with band energies, 2 runs (34 atoms): 26 s (8 k-points, bands at 1 k-point) and 39 s (12 k-points, bands at 7 k-points) on 16 vCPUs (AMD EPYC).", "HSE06+SOC single point with band energies (34 atoms, 8 k-points, bands at 1 k-point): 2.1 min on 32 vCPUs (AMD EPYC).", "Together these used 83 vCPU-minutes."]}}